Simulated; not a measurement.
{"formula": "YbMgGa4", "space_group": "P-6m2", "property": "optical response and colour of a metal", "method": {"name": "r²SCAN", "program": "dft", "known_error": "In our tests on 21 metals, its reflectance near 633 nm missed the measured one by 4 percentage points in the median, but by 19 to 28 in copper, TiN and AuAl₂, and in an earlier test by 38 in VN."}, "notes": ["The spectrum is that of independent particles, without local fields or spin–orbit coupling. The free electrons' damping isn't calculated, but taken as 0.1 eV. The transitions between bands are smeared by 0.1 eV, and their lifetimes, which would smooth peaks and dips, are left out.", "A reflectance is a flat surface's at normal incidence, and the colour is that of its mirror reflection in daylight. They and ε are means over polarisations. The film is free-standing and has that mean ε, and the sunlight is AM1.5G. The sphere is far smaller than the wavelength, and a value for a range is a mean over photon energy.", "Correlation, which makes the electrons of a narrow f band heavier, is left out, so the real plasma energies are probably lower. r²SCAN misplaces the f levels of Yb, so the transitions from or to them are unreliable.", "The lowest plasmon is taken as the first energy at which ε₁ rises through zero with an ε₂ under 2, or under 5 if that zero is sharp. The strongest peak of energy loss can lie far higher. Over 8 eV ε₁ often grazes zero, so the plasmon can be many eV wide, and another zero could have counted. Its energy hasn't been tested against measurement.", "The remaining notes are on the crystal's structure and ground state.", "r²SCAN binds trivalent Yb too weakly, by about 0.6 eV for each Yb atom beyond its usual error, and divalent YbCl₂ by 0.4, in our tests against measurement. It also puts Yb's filled 4f levels too high, which narrows the gap of a compound of divalent Yb or closes it."], "values": {"unscreened_plasma_energy_of_free_electrons_eV": 3.11, "least_unscreened_plasma_energy_over_polarisations_eV": 2.15, "polarisation_of_plasmon_and_onset": "across c", "lowest_plasmon_eV": 13.88, "interband_onset_eV": null, "reflectance_percent": {"450 nm": 67, "550 nm": 63, "633 nm": 57, "650 nm": 56}, "permittivity_at_633_nm": {"ε1": 16, "ε2": 32}, "interband_ε2": {"0.5 eV": 20, "0.75 eV": 34, "1 eV": 36, "1.25 eV": 36, "1.5 eV": 27, "2 eV": 33, "3 eV": 25, "5 eV": 6.9}, "colour_CIELAB": {"L*": 83, "a*": -3, "b*": -5, "C*": 5}, "sunlight_absorbed_by_an_opaque_piece_percent": 40, "daylight_through_a_10_nm_film_percent": 10, "width_of_hyperbolic_range_eV": 0.0, "absorption_of_a_small_sphere_in_water_um2_per_um3": {"400 to 700 nm": 7.2, "700 to 1350 nm": 3.3}, "mean_interband_ε2_from_800_to_2500_nm": 32}, "structure": {"cell": {"a": 4.352, "c": 6.931}, "sites": [["Yb", "1a", 0, 0, 0], ["Mg", "1b", 0, 0, 0.5], ["Ga", "2h", "1/3", "2/3", 0.2118], ["Ga", "2i", "2/3", "1/3", 0.3027]], "relaxed_in": "r²SCAN", "starting_structure": "a calculated one from the Open Quantum Materials Database"}, "ground_state": {"method": "r²SCAN", "program": "dft", "energy_above_hull_meV_per_atom": 0, "magnetic_order": "none"}, "notes_on_the_results": {"notes": ["The free electrons' plasma energy is 3.11 eV (3.5 across c and 2.2 along c). The plasmon is given for light polarised across c, where the crystal conducts best. That polarisation's ε₁ first rises through zero at 0.50 eV, but with an ε₂ of 32 that is too damped to count as a plasmon. The lowest zero that is sharp, or has little loss, is the plasmon at 13.88 eV.", "Up to 8 eV, the mean ε₂ of the transitions between bands has local peaks of 38 at 1.1 eV and 43 at 2.4 eV. For light polarised across c, the ε₂ of the transitions between bands is already over 1 at 0.3 eV, the lowest energy that is looked at, so no onset is given. A clear window, in which it stays under 1 just above the plasmon, is looked for only where the plasmon lies under 5 eV.", "At 633 nm, depending on the polarisation, it reflects 55% across c and 61% along c, a contrast of 6 points.", "The absorption of a small sphere of it in water has no strong, clear peak between 0.5 and 5 eV, but rises to 57 μm² per μm³ by 5 eV. The sphere's plasmon needs ε₁ near −3.5 and a small ε₂.", "From 2.14 eV to 2.49 eV, ε₁ is negative for one polarisation and positive for another, and that is the widest of several such stretches. But to count as hyperbolic it has to be larger in size than ε₂ in both, and no such range is 0.05 eV wide. Within that stretch it comes nearest at 2.35 eV, where ε is 8.7 + 47i across c and −6.4 + 37i along c."]}, "run_times": {"this_property": ["r²SCAN single point with independent-particle optics (6 atoms, 700 k-points, 39 empty bands): 18 min on 4 vCPUs (AMD EPYC)."]}}